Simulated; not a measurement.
{"formula": "MgNi2Sn", "space_group": "Fm-3m", "property": "Bader charges", "method": {"name": "r²SCAN, with Bader's analysis of the density", "program": "our DFT code", "known_error": "In our tests on over 100 crystals, our DFT code's and VASP's mean charges of an element differed by 0.01 e in the median, and by about 0.3 e at most, in perchlorates, where our DFT code's match a calculation with all the electrons."}, "notes": ["A Bader charge is not an oxidation state: in a salt it's usually smaller, and in an alloy it also counts how the atoms share the space.", "Our own script averages the atoms' charges, and gives any maximum of the density on a bond between two like atoms of a non-metal or metalloid to those atoms.", "Electrons between the atoms, as in an electride, count as an atom's unless the density has a maximum there.", "The values leave out spin–orbit coupling."], "structure": {"cell": {"a": 6.11}, "sites": [["Mg", "4a", 0, 0, 0], ["Ni", "8c", 0.25, 0.25, 0.25], ["Sn", "4b", 0.5, 0.5, 0.5]], "relaxed_in": "r²SCAN", "starting_structure": "a measured one from the Crystallography Open Database"}, "values": {"mean_charges_e": {"Mg": 1.6, "Ni": -0.73, "Sn": -0.14}, "mean_basin_volumes_Å3": {"Mg": 5.2, "Ni": 16.0, "Sn": 19.9}}, "ground_state": {"method": "r²SCAN", "program": "our DFT code", "energy_above_hull_meV_per_atom": 14, "magnetic_order": "none"}, "run_times": {"this_property": ["Our DFT code, r²SCAN single point with Bader charges (4 atoms, 15×15×15 k-mesh): 8 s on 4 vCPUs (Intel Xeon)."]}}